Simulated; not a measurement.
{"formula": "RbYCuSe3", "space_group": "P2_1/m", "property": "optical response and colour of a metal", "method": {"name": "r²SCAN+rVV10", "program": "dft", "known_error": "In our tests on 21 metals, its reflectance near 633 nm missed the measured one by 4 percentage points in the median, but by 19 to 28 in copper, TiN and AuAl₂, and in an earlier test by 38 in VN."}, "notes": ["The spectrum is that of independent particles, without local fields or spin–orbit coupling. The free electrons' damping isn't calculated, but taken as 0.1 eV. The transitions between bands are smeared by 0.1 eV, and their lifetimes, which would smooth peaks and dips, are left out.", "A reflectance is a flat surface's at normal incidence, and the colour is that of its mirror reflection in daylight. They and ε are means over polarisations. The film is free-standing and has that mean ε, and the sunlight is AM1.5G. The sphere is far smaller than the wavelength, and a value for a range is a mean over photon energy.", "The lowest plasmon is taken as the first energy at which ε₁ rises through zero with an ε₂ under 2, or under 5 if that zero is sharp. The strongest peak of energy loss can lie far higher."], "structure": {"cell": {"a": 9.24, "b": 4.055, "c": 9.614, "beta": 109.55}, "sites": [["Rb", "2e", 0.2097, 0.25, 0.2452], ["Y", "2e", 0.6756, 0.25, 0.1406], ["Cu", "2e", 0.0826, 0.25, 0.6043], ["Se", "2e", 0.1107, 0.25, 0.8626], ["Se", "2e", 0.5293, 0.25, 0.8305], ["Se", "2e", 0.8121, 0.25, 0.4625]], "relaxed_in": "r²SCAN+rVV10", "starting_structure": "a calculated one from the Alexandria database"}, "values": {"unscreened_plasma_energy_of_free_electrons_eV": 1.68, "least_unscreened_plasma_energy_over_polarisations_eV": 0.71, "polarisation_of_plasmon_and_onset": "in the direction in which the crystal conducts best", "lowest_plasmon_eV": 1.26, "interband_onset_eV": null, "width_of_clear_window_above_plasmon_eV": 0.0, "reflectance_percent": {"450 nm": 18, "550 nm": 12, "633 nm": 13, "650 nm": 14}, "permittivity_at_633_nm": {"ε1": 4.1, "ε2": 1.7}, "interband_ε2": {"0.5 eV": 8.8, "0.75 eV": 3.4, "1 eV": 2.3, "1.25 eV": 1.6, "1.5 eV": 1.8, "2 eV": 1.8, "3 eV": 2.0, "5 eV": 3.7}, "colour_CIELAB": {"L*": 42, "a*": 8, "b*": -11, "C*": 14}, "sunlight_absorbed_by_an_opaque_piece_percent": 80, "daylight_through_a_10_nm_film_percent": 85, "width_of_hyperbolic_range_eV": 0.12, "absorption_of_a_small_sphere_in_water_um2_per_um3": {"400 to 700 nm": 4.3, "700 to 1350 nm": 9.3}, "mean_interband_ε2_from_800_to_2500_nm": 2.9}, "ground_state": {"method": "r²SCAN+rVV10", "program": "dft", "energy_above_hull_meV_per_atom": 53, "magnetic_order": "none"}, "notes_on_the_results": {"notes": ["The free electrons' plasma energy is 1.68 eV (2.4 along b, 1.5 at 37° from c and 0.7 at 17° from a). The plasmon is given for light polarised in the direction in which the crystal conducts best. With the transitions between bands, the lowest plasmon lies at 1.26 eV, where that polarisation's ε₁ rises through zero and ε₂, with the free electrons' part, is 1.7.", "Up to 8 eV, the mean ε₂ of the transitions between bands has local peaks of 4.1 at 3.2 eV and 6.5 at 6.6 eV. For light polarised in the direction in which the crystal conducts best, the ε₂ of the transitions between bands is already over 1 at 0.3 eV, the lowest energy that is looked at, so no onset is given. But it falls under 1 higher up. Counting only energies below 5 eV, it stays there longest from 2.43 eV, and that stretch ends at 2.88 eV. It is over 1 at the plasmon, so no clear window, in which it would stay under 1, opens there.", "At 633 nm, by axis, ε is 2.2 + 1.5i nearly perpendicular to the ab plane, 4.3 + 1.4i along b and 5.7 + 2.1i at 6° from a. Depending on the polarisation, the reflectance runs from 8 to 19%, a contrast of 10 points by the unrounded values.", "Between 0.5 and 5 eV, a small sphere of it in water absorbs with its most prominent peak at 0.87 eV, where its cross-section for each volume is 22 μm² per μm³ and ε is −2.8 + 2.5i for the polarisation that absorbs most. The sphere's plasmon needs ε₁ near −3.5 and a small ε₂.", "From 0.80 eV to 0.92 eV the crystal is hyperbolic: ε₁ is negative for one polarisation and positive for another, and in both larger in size than ε₂. The loss matters least at 0.86 eV, where ε is −4.7 + 3.5i along b and 2.9 + 2.1i at 15° from a. Its lower end is set by the positive ε₁, and just beyond it ε is 2.4 + 2.6i at 18° from a. Its upper end is set by the negative ε₁, and just beyond it ε is −3.1 + 3.1i along b."]}, "run_times": {"this_property": ["r²SCAN+rVV10 single point with independent-particle optics (12 atoms, 180 k-points, 90-point k-mesh for the optics, 191 bands, k·p interpolation between the k-points): 63 s on 16 vCPUs (Intel Xeon)."]}}